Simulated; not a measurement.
{"formula": "AgIn3P2Se2", "space_group": "P-4m2", "property": "electronic permittivity and Born charges", "method": {"name": "HSE06 perturbation theory, with the ions held, on the structure from r²SCAN+rVV10", "program": "dft", "known_error": "In our tests of HSE06 on 19 crystals without moments, the electronic permittivity was typically 2% from the measured one, and at worst 35% too low."}, "notes": ["The structure's stability wasn't tested in HSE06.", "The remaining notes are on the crystal's structure and ground state.", "r²SCAN+rVV10 puts Cu's and Ag's filled d levels too high, so such a compound's gap is typically 0.6 to 1.1 eV too narrow, and can close."], "caution": "Some of these results are doubtful; see the notes after them.", "values": {"electronic_permittivity": null, "refractive_index": null, "principal_refractive_indices": null, "birefringence": null, "reflectance_below_the_gap": null, "electronic_polarisability_Å3_per_formula_unit": null, "electronic_permittivity_tensor": null, "born_charges_e": null}, "structure": {"cell": {"a": 4.173, "c": 12.184}, "sites": [["Ag", "1a", 0, 0, 0], ["In", "1d", 0, 0, 0.5], ["In", "2f", 0.5, 0.5, 0.2598], ["P", "2g", 0, 0.5, 0.3796], ["Se", "2g", 0, 0.5, 0.8686]], "relaxed_in": "r²SCAN+rVV10", "starting_structure": "a calculated one, made by putting other elements into a structure from the Materials Project or the Crystallography Open Database and relaxing it with the learned potential PET-OMat"}, "ground_state": {"method": "r²SCAN+rVV10", "program": "dft", "energy_above_hull_meV_per_atom": 12, "magnetic_order": "none"}, "notes_on_the_results": {"notes": ["The numbers that follow are only as calculated, and are too unsure to count as results. The response to a field didn't converge with the k-points of our usual mesh, and no finer one was run.", "Electronic permittivity ε∞, with the ions held: 7.65 in the plane of a and b and 7.53 along c, with a mean of 7.61. Well below the gap and above the vibrations, the mean gives a refractive index of 2.759, and the birefringence is 0.022, with the lower index for a field along c.", "Born charges in e, as means over directions: Ag +1.33 (principal values +1.19, +1.19 and +1.62), In1 +2.42, In2 +2.69 (principal values +2.41, +2.80 and +2.86), P −2.46 (principal values −2.66, −2.47 and −2.23), Se −2.11 (principal values −2.70, −2.09 and −1.53).", "Where the gap without exact exchange is narrow or closed, as it is here, HSE06's electronic permittivity can be far off."]}, "run_times": {"this_property": ["HSE06 single point (8 atoms, 36 k-points): 21 s on 16 vCPUs (AMD EPYC).", "HSE06 DFPT permittivity and Born charges with their ground state (8 atoms, 36 k-points): 3.6 min on 16 vCPUs (AMD EPYC).", "Together these used 63 vCPU-minutes."]}}